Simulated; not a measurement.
{"formula": "LiPaAsN", "space_group": "P4/nmm", "property": "refractive index and optical absorption", "method": {"name": "r²SCAN by independent particles, moved to HSE06's gap, without excitons, local fields, phonons or spin–orbit coupling", "program": "dft", "known_error": "In our tests on 54 crystals with direct gaps over 1.2 eV, it missed the refractive index measured below the gap by 3% on average, while Abbe numbers were about a quarter too high, and absorption near the edge was often only half the measured."}, "notes": ["If p, d or f levels of Pa form a band edge, spin–orbit coupling mixes them, which can brighten a weak or forbidden transition, though not one that parity forbids, and can shrink the spread between polarisations. r²SCAN misplaces the f levels of Pa, so the transitions from or to them are unreliable.", "The onsets share the error of HSE06's gap. In our three tests on gaps that end in an empty f level, HSE06 without spin–orbit coupling lay 0 to 1.1 eV above the measured optical gap.", "The remaining notes are on the crystal's structure and ground state.", "Few compounds of Pa have been made, so a missing competing phase is likelier than usual.", "The ground state's two gaps alone don't show whether spin–orbit coupling has inverted the bands."], "caution": "Some of these results are doubtful; see the notes after them.", "values": {"refractive_index_at_long_wavelengths": 3.99, "electronic_permittivity": 15.9, "refractive_index_at_589_nm": 4.34, "refractive_index_at_589_nm_by_polarisation": {"across c": 4.34, "along c": 4.35}, "birefringence_at_long_wavelengths": 0.545, "birefringence_at_589_nm": 0.009, "abbe_number": null, "onset_of_direct_absorption_at_1_per_μm_eV": 0.71, "onset_above_band_gap_eV": 0.26, "onset_of_direct_absorption_at_10_per_μm_eV": 1.5, "direct_absorption_at_589_nm_per_μm": 42, "efficiency_of_an_ideal_solar_cell_0.5_μm_thick_by_direct_absorption_percent": 10.9}, "structure": {"origin_choice": 2, "cell": {"a": 3.872, "c": 8.85}, "sites": [["Li", "2a", 0.75, 0.25, 0], ["Pa", "2c", 0.25, 0.25, 0.3634], ["As", "2c", 0.25, 0.25, 0.8082], ["N", "2b", 0.75, 0.25, 0.5]], "relaxed_in": "r²SCAN", "starting_structure": "a calculated one from the Alexandria database"}, "ground_state": {"method": "r²SCAN", "program": "dft", "energy_above_hull_meV_per_atom": 0, "magnetic_order": "none"}, "notes_on_the_results": {"notes": ["Every transition is moved up by 0.20 eV, which makes the least direct gap 0.49 eV, as in HSE06. The band gap in HSE06 is 0.45 eV, and without phonons nothing is absorbed between the two.", "The transition across r²SCAN's least direct gap, at Γ, is forbidden or nearly so: its Kane energy 2|p|²/m is under 0.01 eV. The first transition at that point whose mean Kane energy is 1 eV or more lies 0.21 eV higher.", "Some polarisation reaches 1 per μm at 0.70 eV, and at 1.34 eV all of them do, a spread of 0.64 eV. By axis, it is first reached at 0.70 eV across c and 1.34 eV along c.", "Up to 7 eV, the mean ε₂, smoothed by 0.1 eV, has peaks of 21 at 2.5 eV and 11 at 3.9 eV.", "Light of 589 nm lies above the direct gap, so the index there is the real part of a complex one, which we haven't tested and which can change fast with the wavelength. The mean index doesn't rise from 656 nm to 486, where it is 5.05 and 3.79, so it has no Abbe number.", "Sunlight (AM1.5G) offers 66.8 mA/cm² above the band gap of 0.45 eV, of which a film 500 nm thick on a mirror, with no reflection at its front, absorbs 59.9. With only the radiative loss of a perfect absorber with that gap, a film's efficiency would be 10.9%.", "Spin–orbit coupling, which is left out, narrows the least direct gap by 0.13 eV, and may move the onsets by as much. A solar cell's efficiency could be far from this one.", "Spin–orbit coupling may invert these bands, which would make this spectrum's edge false.", "The remaining notes are on the crystal's structure and ground state.", "In r²SCAN, a gap as narrow as this crystal's is often half the real one, or less."]}, "run_times": {"this_property": ["HSE06 single point with band energies, 2 runs (8 atoms, 147 k-points): 86 s (bands at 5 k-points) and 1.8 min (bands at 7 k-points) on 16 vCPUs (Intel Xeon).", "HSE06 single point (8 atoms, 147 k-points): 24 s on 16 vCPUs (AMD EPYC).", "r²SCAN single point with independent-particle optics (8 atoms, 256 k-points, 128-point k-mesh for the optics, 88 bands, k·p interpolation between the k-points): 75 s on 4 vCPUs (Intel Xeon).", "r²SCAN single point with independent-particle optics (8 atoms, 256 k-points, 1 k-point for the optics, 35 empty bands): 21 s on 4 vCPUs (Intel Xeon).", "Together these used 65 vCPU-minutes."]}}